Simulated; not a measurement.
{"formula": "(O2)AuF6", "space_group": "P-1", "property": "band gap", "method": {"name": "HSE06, without phonons or spin–orbit coupling", "program": "dft", "known_error": ""}, "notes": ["The least direct gap is taken within one spin.", "HSE06 with spin–orbit coupling isn't set up here for magnets.", "Spin–orbit coupling, which is left out, may change this gap.", "Coordinates of k are in the reciprocal axes of the conventional cell.", "The remaining notes are on the crystal's structure and ground state.", "r²SCAN+rVV10 can choose the wrong magnetic order, or give one to a crystal that really has none."], "caution": "The crystal's structure or ground state is in some doubt; see the notes after the results.", "values": {"band_gap_eV": 1.74, "gap_type": "between opposite spins", "valence_top_at": "zone-boundary point k = (0, 0.5, 0.5)", "conduction_bottom_at": "Γ", "least_direct_gap_eV": 1.8, "least_direct_gap_at": "zone-boundary point k = (0, 0.5, 0.5)", "band_gap_with_spin_orbit_eV": null, "sizes_of_the_largest_moments_within_atomic_spheres_μB": {"O": 0.28}}, "structure": {"cell": {"a": 4.805, "b": 4.874, "c": 5.054, "alpha": 87.35, "beta": 79.67, "gamma": 76.44}, "sites": [["Au", "1a", 0, 0, 0], ["O", "2i", 0.3986, 0.491, 0.4614], ["F", "2i", 0.0601, 0.3057, 0.1867], ["F", "2i", 0.2128, 0.0976, 0.6669], ["F", "2i", 0.3528, 0.7671, 0.0817]], "relaxed_in": "r²SCAN+rVV10", "starting_structure": "a calculated one from the Materials Project"}, "ground_state": {"method": "r²SCAN+rVV10", "program": "dft", "energy_above_hull_meV_per_atom": 5, "band_gap_eV": 0.4, "band_gap_with_spin_orbit_eV": 0.37, "magnetic_order": "ferromagnetic", "kind_of_order_is_decided_in_this_method": false}, "notes_on_the_results": {"notes": ["The valence top is in the minority spin, and the conduction bottom in the other.", "The remaining notes are on the crystal's structure and ground state.", "Started from a learned potential's guess instead, DFT relaxes the crystal into another form, with space group P-1 and 12.65 Å³ per atom, which is 5 meV per atom lower.", "The crystal lies 5 meV per atom above another structure of this formula, one from the Materials Project in space group P-1 too, with much the same sites.", "The magnetic order is undecided, since the lowest states are too close to rank with confidence.", "The gap depends on the order: in r²SCAN+rVV10 and on the same k-points, another state, with opposed spins and no net moment, has a gap that is 0.06 eV wider."]}, "run_times": {"this_property": ["HSE06 single point with band energies (9 atoms, 64 k-points, bands at 4 k-points, spin-polarised): 27 s on 16 vCPUs (AMD EPYC)."]}}